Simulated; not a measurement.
{"formula": "LiCrO2", "space_group": "R-3m", "property": "Raman spectrum", "method": {"name": "harmonic modes at Γ, from force constants by displacements in r²SCAN+U, and Raman tensors by perturbation theory in PBEsol, with Placzek's formula for a powder's areas at 532 nm and 300 K, off resonance", "program": "The DFT code, with our own scripts for the modes, their symmetries and their areas", "known_error": "In our tests on 11 magnets with a gap, ten of them with a U, half of 62 measured Raman lines were met within 1.2%, and nine in ten within 3.8%."}, "notes": ["Strongest means of largest area. Widths aren't calculated, and a narrow line may stand taller.", "At third order the DFT code takes a magnet only in a GGA without a U, whose gap is usually far too narrow, and the response may then be several times too large. So the lines' areas, the permittivity and any longitudinal frequency are unsettled, and nothing that rests on them counts as a value.", "Only a few kinds of bond are examined in naming a mode's motion, so it may also stretch others.", "The magnetic order has less symmetry than the atoms, and the modes are averaged over its domains, so any splitting that it causes is left out.", "Scattering by magnons is left out.", "The remaining notes are on the crystal's structure and ground state.", "In our tests on oxides, the gap in r²SCAN with a U missed measured ones by 0.5 eV on average, and was about as often too wide as too narrow.", "r²SCAN+U can choose the wrong magnetic order, or give one to a crystal that really has none."], "caution": "Some of these results are doubtful; see the notes after them.", "structure": {"cell": {"a": 2.9, "c": 14.382}, "sites": [["Li", "3a", 0, 0, 0], ["Cr", "3b", 0, 0, 0.5], ["O", "6c", 0, 0, 0.2424]], "relaxed_in": "r²SCAN+U (U = 1 eV on Cr)", "starting_structure": "a measured one from the Crystallography Open Database"}, "values": {"lines_allowed_by_symmetry": 2, "strongest_line_cm-1": null, "strongest_line_percent_of_area": null, "strongest_line_efficiency_1e-9_per_cm_per_sr": null, "total_efficiency_1e-9_per_cm_per_sr": null, "lines": [{"frequency_cm-1": 454, "symmetry": "Eg", "area_percent_of_strongest": null, "kinetic_energy_and_motion": "O 100%; stretches Cr–O"}, {"frequency_cm-1": 589, "symmetry": "A1g", "area_percent_of_strongest": null, "kinetic_energy_and_motion": "O 100%"}], "optical_modes_by_where_symmetry_allows_them": {"Raman": "A1g + Eg", "infrared": "2A2u + 2Eu"}, "mean_electronic_permittivity_in_PBEsol": null}, "ground_state": {"method": "r²SCAN+U", "program": "dft", "energy_above_hull_meV_per_atom": 0, "magnetic_order": "antiferromagnetic"}, "notes_on_the_results": {"notes": ["This crystal's measured lines, matched by symmetry and order, are as quoted by Ponosov et al. (arXiv:2407.08426).", "By the unsettled areas, the line of largest area, at 589 cm⁻¹ and of symmetry A1g, has an efficiency of 401 × 10⁻⁹ per cm and steradian, and 88% of the area of all the lines. Together, they have 456 × 10⁻⁹ per cm and steradian.", "In the vibration at 589 cm⁻¹, with the largest move of an atom taken as 0.1 Å, the first-order changes of length include +0.05 Å for Cr–O (2.00 Å long) and −0.06 Å for Li–O (2.12 Å long).", "With a least direct gap of only 1.78 eV in PBEsol, the Raman strengths are rough, and in our test a gap of 1.2 eV gave ZnO the wrong strongest line. They grow fast as a gap narrows, so any error in the gap shows in them, and a laser of 2.33 eV that is near the real gap, or above it, gives other strengths, by resonance.", "A separate calculation of its harmonic spectrum, by frozen waves, found no imaginary mode at its own wavevectors.", "The remaining notes are on the crystal's structure and ground state.", "A non-collinear magnetic order, of which none was calculated, is likely to be lower.", "In its magnetic order, a distortion strains the crystal by up to 0.3% and shifts atoms by up to 0.02 Å, which is averaged out in the structure that is given."]}, "run_times": {"this_property": ["r²SCAN+U finite-difference Γ-point phonons with their ground state (16 atoms, 60 k-points, spin-polarised): 1.7 min on 16 vCPUs (Intel Xeon).", "PBEsol single point, 2 runs (16 atoms, 60 k-points, spin-polarised): 10 s each on 4 vCPUs (Intel Xeon).", "PBEsol single point (16 atoms, 300 k-points, spin-polarised): 10 s on 16 vCPUs (Intel Xeon).", "PBEsol DFPT Raman tensors and χ⁽²⁾ with their ground state (16 atoms, 100 k-points, 144-point k-mesh for the field's response in a reduced basis, spin-polarised): 12 min on 16 vCPUs (Intel Xeon).", "PBEsol single point with band energies, 3 runs (16 atoms, 300 k-points, spin-polarised): from 6 s (bands at 54 k-points) to 13 s (bands at 34 k-points) on 16 vCPUs, summing to 29 s.", "Together these used 4.0 vCPU-hours."]}}